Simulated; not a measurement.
{"formula": "C14H20CoSi2", "space_group": "P2_1", "property": "refractive index and optical absorption", "method": {"name": "r²SCAN+rVV10 by independent particles, moved to HSE06's gap, without excitons, local fields, phonons or spin–orbit coupling", "program": "dft", "known_error": "We have no test on magnets, and in our tests on 54 other crystals with direct gaps over 1.2 eV, it missed the refractive index measured below the gap by 3% on average."}, "notes": ["HSE06 can open a false gap in a magnetic chalcogenide, pnictide or intermetallic compound of V, Cr, Fe, Co or Ni that is really a metal, or make a real gap far too wide: in one of our tests three times the measured one.", "The onsets share the error of HSE06's gap. In our tests on 44 magnetic insulators of 3d metals, HSE06 missed the measured gap, mostly an edge of absorption, by 0.7 eV on average, and was usually too wide.", "The remaining notes are on the crystal's structure and ground state.", "Without a U, the gap in r²SCAN+rVV10 of a compound with moments on an open d shell can be several times too narrow.", "r²SCAN+rVV10 can choose the wrong magnetic order, or give one to a crystal that really has none."], "caution": "Some of these results are doubtful; see the notes after them.", "values": {"refractive_index_at_long_wavelengths": 1.75, "electronic_permittivity": 3.05, "refractive_index_at_589_nm": 1.78, "refractive_index_at_589_nm_by_polarisation": {"along b": 1.78, "at 10° from c": 1.78, "nearly perpendicular to the bc plane": 1.79}, "birefringence_at_long_wavelengths": 0.008, "birefringence_at_589_nm": 0.012, "abbe_number": null, "onset_of_direct_absorption_at_1_per_μm_eV": 4.27, "onset_above_band_gap_eV": 1.95, "onset_of_direct_absorption_at_10_per_μm_eV": 4.8, "direct_absorption_at_589_nm_per_μm": 0, "efficiency_of_an_ideal_solar_cell_0.5_μm_thick_by_direct_absorption_percent": 1.9}, "structure": {"cell": {"a": 8.122, "b": 10.163, "c": 8.414, "beta": 89.96}, "sites": [["Co", "2a", 0.2085, -0.0001, 0.0923], ["Si", "2a", 0.1965, 0.0798, 0.7041], ["Si", "2a", 0.4081, 0.9228, 0.755], ["C", "2a", 0.0134, 0.5237, 0.0199], ["C", "2a", 0.0309, 0.5598, 0.8556], ["C", "2a", 0.0397, 0.0057, 0.567], ["C", "2a", 0.08, 0.164, 0.1739], ["C", "2a", 0.1005, 0.1101, 0.9027], ["C", "2a", 0.1658, 0.1907, 0.0275], ["C", "2a", 0.2695, 0.2403, 0.6202], ["C", "2a", 0.2795, 0.8093, 0.0504], ["C", "2a", 0.2797, 0.8334, 0.2187], ["C", "2a", 0.3619, 0.7628, 0.6519], ["C", "2a", 0.3803, 0.4813, 0.2993], ["C", "2a", 0.3986, 0.8919, 0.9738], ["C", "2a", 0.3914, 0.9369, 0.2481], ["C", "2a", 0.4591, 0.9764, 0.0972], ["H", "2a", 0.0093, 0.4139, 0.3849], ["H", "2a", 0.0644, 0.5721, 0.4528], ["H", "2a", 0.0788, 0.4439, 0.0765], ["H", "2a", 0.0954, 0.9836, 0.4516], ["H", "2a", 0.1112, 0.5128, 0.7703], ["H", "2a", 0.1017, 0.211, 0.2872], ["H", "2a", 0.1653, 0.3073, 0.6039], ["H", "2a", 0.201, 0.7385, -0.0084], ["H", "2a", 0.2035, 0.7831, 0.3046], ["H", "2a", 0.2381, 0.728, 0.6806], ["H", "2a", 0.2638, 0.2622, 0.0138], ["H", "2a", 0.2897, 0.4037, 0.278], ["H", "2a", 0.329, 0.2268, 0.5049], ["H", "2a", 0.3586, 0.2883, 0.6983], ["H", "2a", 0.3447, 0.5671, 0.2289], ["H", "2a", 0.3713, 0.7723, 0.5231], ["H", "2a", 0.3716, 0.5088, 0.4246], ["H", "2a", 0.419, 0.9808, 0.362], ["H", "2a", 0.4495, 0.6874, 0.6898], ["H", "2a", 0.4548, 0.5566, 0.9198]], "relaxed_in": "r²SCAN+rVV10", "starting_structure": "a measured one from the Crystallography Open Database"}, "ground_state": {"method": "r²SCAN+rVV10", "program": "dft", "energy_above_hull_meV_per_atom": 170, "magnetic_order": "ferromagnetic", "kind_of_order_is_decided_in_this_method": false}, "notes_on_the_results": {"notes": ["Every transition is moved up by 1.51 eV, which makes the least direct gap 2.33 eV, as in HSE06. That is also its band gap.", "The transition across r²SCAN+rVV10's least direct gap, at Γ, is forbidden or nearly so: its Kane energy 2|p|²/m is under 0.01 eV. No transition at that point up to 3.0 eV higher has a mean Kane energy of 1 eV.", "Direct absorption that is under 1 per μm, but can still matter in a thick piece, begins at the least direct gap of 2.33 eV.", "Some polarisation reaches 1 per μm at 2.43 eV, but from 2.54 to 4.25 eV none does, and only at 4.32 eV do they all. The first polarisation lies along a and the last along b, 90° apart. In between, the strongest absorption falls back to 0.00 per μm, at 2.75 eV.", "Up to 9 eV, the mean ε₂, smoothed by 0.1 eV, has 5 peaks, of which the lowest in energy and the most prominent are 1.0 at 4.9 eV, 2.2 at 5.7 eV, 3.1 at 7.2 eV and 3.2 at 8.8 eV.", "The mean index rises by 0.0055 from 656 to 486 nm, for an Abbe number of 141.9, which doesn't count, since the crystal absorbs at or near those wavelengths.", "Sunlight (AM1.5G) offers 8.6 mA/cm² above the band gap of 2.33 eV, of which a film 500 nm thick on a mirror, with no reflection at its front, absorbs 1.1. With only the radiative loss of a perfect absorber with that gap, a film's efficiency would be 1.9%. That is as uncertain as the absorption near the edge.", "The shift exceeds the gap that it corrects, so the strength of the absorption near the edge is uncertain. Where that absorption is strong, the index is uncertain too, even at long wavelengths. In a magnet one shift for all transitions is crude, and those within an ion's own shell, which colour many such crystals, are missing.", "A weaker band lies below the main absorption, and the onset at 1 per μm may be either's.", "The remaining notes are on the crystal's structure and ground state.", "The magnetic order is undecided, since the lowest states are too close to rank with confidence.", "The gap depends on the order: in r²SCAN+rVV10 and on the same k-points, another state, with opposed spins and no net moment, has a gap that is 0.08 eV wider."]}, "run_times": {"this_property": ["HSE06 single point with band energies (74 atoms, 12 k-points, bands at 7 k-points, spin-polarised): 2.3 min on 32 vCPUs (Intel Xeon).", "r²SCAN+rVV10 single point with independent-particle optics (74 atoms, 60 k-points, 284 bands, k·p interpolation between the k-points, spin-polarised): 7.3 min on 16 vCPUs (Intel Xeon).", "r²SCAN+rVV10 single point with independent-particle optics (74 atoms, 60 k-points, 1 k-point for the optics, 98 empty bands, spin-polarised): 4.7 min on 16 vCPUs (Intel Xeon).", "Together these used 4.4 vCPU-hours."]}}